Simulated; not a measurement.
{"formula": "Li3Mg2F7", "space_group": "Cmc2_1", "property": "electric field gradients and quadrupole couplings", "method": {"name": "r²SCAN", "program": "dft", "known_error": "In our tests on 74 crystals, 83 quadrupole couplings of various elements lay typically 10% from the measured ones, and within 25% four times in five, though small ones can be far off."}, "notes": ["The gradients are for atoms at rest. Vzz is the tensor's principal value of largest size. A coupling is the size of eQVzz/h, for the isotope's tabulated quadrupole moment Q (Stone, IAEA, INDC(NDS)-0833, 2021). A site's number counts its element's sites in the structure's order.", "The remaining notes are on the crystal's structure and ground state.", "The gap of a halide in r²SCAN is typically 25 to 35% too narrow, by our tests."], "caution": "Some of these results are doubtful; see the notes after them.", "structure": {"cell": {"a": 17.777, "b": 5.07, "c": 5.194}, "sites": [["Li", "4a", 0, 0.2484, 0], ["Li", "8b", 0.2031, 0.2738, 0.0788], ["Mg", "8b", 0.1048, 0.2476, 0.5297], ["F", "4a", 0, 0.1173, 0.6036], ["F", "8b", 0.0758, 0.4194, 0.2037], ["F", "8b", 0.1349, 0.0806, 0.8527], ["F", "8b", 0.2074, 0.3757, 0.453]], "relaxed_in": "r²SCAN", "starting_structure": "a calculated one from the Alexandria database"}, "values": {"sites": {"Li1": {"Vzz_1e21_V_per_m2": -0.101, "asymmetry": 0.64, "isotope": "7Li", "quadrupole_coupling_size_MHz": 0.097, "highest_NQR_line_MHz": 0.052}, "Li2": {"Vzz_1e21_V_per_m2": -0.076, "asymmetry": 0.58, "isotope": "7Li", "quadrupole_coupling_size_MHz": 0.073, "highest_NQR_line_MHz": 0.039}, "Mg": {"Vzz_1e21_V_per_m2": 0.59, "asymmetry": 0.53, "Vzz_axis": "at 70° to its shortest bond (to F)", "isotope": "25Mg", "quadrupole_coupling_size_MHz": 2.84, "highest_NQR_line_MHz": 0.812}, "F1": {"Vzz_1e21_V_per_m2": 2.78, "asymmetry": 0.6}, "F2": {"Vzz_1e21_V_per_m2": 3.38, "asymmetry": 0.68}, "F3": {"Vzz_1e21_V_per_m2": 3.01, "asymmetry": 0.84}, "F4": {"Vzz_1e21_V_per_m2": -1.47, "asymmetry": 0.85}}}, "ground_state": {"method": "r²SCAN", "program": "dft", "energy_above_hull_meV_per_atom": 35, "magnetic_order": "none"}, "notes_on_the_results": {"notes": ["Where the asymmetry is near 1, Vzz's sign and axis say little."]}, "run_times": {"this_property": ["r²SCAN single point with electric field gradients (24 atoms, 200 k-points): 13 s on 16 vCPUs (Intel Xeon)."]}}